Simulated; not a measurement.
{"formula": "CaY3Rh8", "space_group": "R3m", "property": "relaxed structure and formation energy", "method": {"name": "r²SCAN", "program": "dft", "known_error": "On alloys and other crystals with few anions or none in our tests, it missed measured formation enthalpies by 0.05 eV per atom and volumes by 1.5% on average. Its competing phases and elements may have used any of our builds. Put on one zero, their energies agreed within 0.13 meV per atom in nine of ten, but about one magnetic run in fifty ended in another state."}, "notes": ["A learned potential took the relaxation's first steps, and DFT finished it. No distortion of lower symmetry was looked for, except any that an order of spins or orbitals brings, so the crystal may be unstable against one.", "The hull is built from a list of measured and predicted phases of these elements, in the same method. Most of those were relaxed by a learned potential and then loosely by DFT, which in a few left the potential's cell as it was.", "In our tests the cohesive energies of 22 transition metals missed by 0.4 eV per atom on average, and a compound carries its elements' errors in proportion.", "The states at the Fermi level are averaged over about 0.1 eV.", "A label such as Y1 counts that element's sites, in the structure's order.", "The formation energy is relative to fcc Ca, hcp Y (ferromagnetic in r²SCAN, unlike the real metal; the moments lower that metal by about 40 meV per Y atom) and fcc Rh.", "Our list of phases has no other structure of this formula, so none was compared."], "values": {"formation_energy_eV_per_atom": -0.705, "energy_above_hull_meV_per_atom": 0, "cohesive_energy_eV_per_atom": 5.54, "band_gap_eV": 0.0, "states_at_fermi_level_per_eV_per_atom": 0.53, "unenhanced_sommerfeld_coefficient_mJ_per_K2_per_mol_of_atoms": 1.24, "density_g_per_cm3": 8.9, "volume_Å3_per_atom": 17.56, "magnetic_order": "none", "dimensions_of_bonding": 3, "is_polar": true, "nearest_neighbours_Å": {"Rh–Rh": 2.64, "Y–Rh": 3.07, "Ca–Rh": 3.11}, "neighbours": {"Ca": "12 Rh (6 at 3.11 and 6 at 3.13 Å) and 4 Y (1 at 3.21 and 3 at 3.23 Å)", "Y1": "12 Rh (6 at 3.07, 3 at 3.12 and 3 at 3.13 Å), 1 Ca at 3.21 Å and 3 Y at 3.27 Å", "Y2": "12 Rh (6 at 3.09, 3 at 3.10 and 3 at 3.11 Å) and 4 Y (3 at 3.27 and 1 at 3.28 Å)", "Y3": "12 Rh (3 at 3.08, 3 at 3.10 and 6 at 3.14 Å), 3 Ca at 3.23 Å and 1 Y at 3.28 Å", "Rh1": "6 Rh at 2.66 Å, 3 Y at 3.10 Å and 3 Ca at 3.11 Å [icosahedron]", "Rh2": "6 Rh at 2.64 Å and 6 Y (3 at 3.11 and 3 at 3.12 Å) [icosahedron]", "Rh3": "6 Rh (3 at 2.64 and 3 at 2.66 Å), 4 Y (2 at 3.07, 1 at 3.08 and 1 at 3.10 Å) and 2 Ca at 3.13 Å [icosahedron]", "Rh4": "6 Rh (3 at 2.64 and 3 at 2.66 Å), 5 Y (2 at 3.09, 1 at 3.13 and 2 at 3.14 Å) and 1 Ca at 3.11 Å [icosahedron]"}, "lowest_mixture_of_other_formulas": [{"formula": "YRh2", "space_group": "Fd-3m", "share_of_atoms": 0.5, "formation_energy_eV_per_atom": -0.774, "structure_is_from": "the Materials Project"}, {"formula": "CaYRh4", "space_group": "F-43m", "share_of_atoms": 0.5, "formation_energy_eV_per_atom": -0.627, "structure_is_from": "Alexandria"}], "energy_above_that_mixture_meV_per_atom": -4}, "structure": {"cell": {"a": 5.302, "c": 25.973}, "sites": [["Ca", "3a", 0, 0, 0], ["Y", "3a", 0, 0, 0.1237], ["Y", "3a", 0, 0, 0.5011], ["Y", "3a", 0, 0, 0.6275], ["Rh", "3a", 0, 0, 0.3131], ["Rh", "3a", 0, 0, 0.8131], ["Rh", "9b", 0.166, 0.834, 0.3971], ["Rh", "9b", 0.1672, 0.8328, 0.8957]], "relaxed_in": "r²SCAN", "before_relaxation": {"source": "a calculated one from the Alexandria database", "space_group": "R3m", "cell": {"a": 5.341, "c": 26.243}, "sites": [["Ca", "3a", 0, 0, 0], ["Y", "3a", 0, 0, 0.1239], ["Y", "3a", 0, 0, 0.501], ["Y", "3a", 0, 0, 0.6274], ["Rh", "3a", 0, 0, 0.3131], ["Rh", "3a", 0, 0, 0.8131], ["Rh", "9b", 0.1661, 0.8339, 0.3971], ["Rh", "9b", 0.1672, 0.8328, 0.8958]]}}, "notes_on_the_results": {"notes": ["The relaxed crystal is itself among the listed phases, one from Alexandria.", "No lower state came from starting with parallel spins."]}, "run_times": {"relaxation_and_ground_state": ["The learned potential PET-MAD, first guess at the structure, which DFT may not use (12 atoms): 14 s on 4 vCPUs (AMD EPYC).", "r²SCAN single point, 5 runs (12 atoms): from 15 s (49 k-points, spin-polarised) to 38 s (500 k-points) on 4 vCPUs (AMD EPYC), summing to 2.0 min.", "r²SCAN relaxation, 2 runs (12 atoms): 13 s (196 k-points, 5 steps) and 19 s (500 k-points, 4 steps) on 16 vCPUs (AMD EPYC).", "r²SCAN single point with band energies (12 atoms, 256 k-points, bands at 150 k-points): 17 s on 16 vCPUs (AMD EPYC).", "Together these used 22 vCPU-minutes."]}}